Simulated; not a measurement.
{"formula": "Cs3MnH5", "space_group": "I4/mcm", "property": "relaxed structure and formation energy", "method": {"name": "r²SCAN", "program": "dft", "known_error": "On compounds other than oxides and halides in our tests, it missed measured formation enthalpies by 0.06 eV per atom and volumes by 1.6% on average. Its competing phases and elements may have used one too. Put on one zero, their energies agreed within 0.13 meV per atom in nine of ten, but about one magnetic run in fifty ended in another state."}, "notes": ["A learned potential took the relaxation's first steps, and DFT finished it. No distortion of lower symmetry was looked for, except any that an order of spins or orbitals brings, so the crystal may be unstable against one.", "The hull is built from a list of measured and predicted phases of these elements, in the same method. Most of those were relaxed by a learned potential and then loosely by DFT, which in a few left the potential's cell as it was.", "In our tests the cohesive energies of 22 transition metals missed by 0.4 eV per atom on average, and a compound carries its elements' errors in proportion.", "The formation energy leaves out zero-point energy, which matters with so much hydrogen.", "A label such as Cs1 counts that element's sites, in the structure's order.", "The formation energy is relative to bcc Cs, antiferromagnetic δ-Mn (lower in r²SCAN than its usual form) and H₂ molecules.", "Our list of phases has no other structure of this formula, so none was compared.", "Its gap is called direct or indirect in the zone of the magnetic cell, which is twice as large as the crystal's primitive cell and folds its bands.", "r²SCAN can choose the wrong magnetic order, or give one to a crystal that really has none."], "caution": "Some of these results are doubtful; see the notes after them.", "values": {"formation_energy_eV_per_atom": -0.256, "energy_above_hull_meV_per_atom": 0, "cohesive_energy_eV_per_atom": 2.14, "band_gap_eV": 2.53, "gap_is_direct": false, "least_direct_gap_eV": 2.55, "density_g_per_cm3": 3.49, "volume_Å3_per_atom": 24.23, "magnetic_order": "antiferromagnetic", "kind_of_order_is_decided_in_this_method": true, "net_moment_μB_per_formula_unit": 0.0, "dimensions_of_bonding": 3, "is_polar": false, "nearest_neighbours_Å": {"Mn–H": 1.77, "Cs–H": 3.06}, "neighbours": {"Cs1": "10 H (2 at 3.14 and 8 at 3.48 Å)", "Cs2": "8 H (2 at 3.06, 2 at 3.14 and 4 at 3.29 Å)", "Mn": "4 H at 1.77 Å [MnH₄ tetrahedron]", "H1": "6 Cs (4 at 3.06 and 2 at 3.14 Å)", "H2": "1 Mn at 1.77 Å and 5 Cs (1 at 3.14, 2 at 3.29 and 2 at 3.48 Å)"}, "shortest_distances_of_other_pairs_Å": {"Cs–Mn": 3.79}, "lowest_mixture_of_other_formulas": [{"formula": "Cs3Mn2H9", "space_group": "P6_3/mmc", "share_of_atoms": 0.518, "formation_energy_eV_per_atom": -0.217, "structure_is_by_analogy": true}, {"formula": "CsH", "space_group": "Fm-3m", "share_of_atoms": 0.444, "formation_energy_eV_per_atom": -0.26, "structure_is_from": "the Materials Project"}, {"formula": "Mn", "share_of_atoms": 0.037}], "energy_above_that_mixture_meV_per_atom": -28}, "structure": {"cell": {"a": 8.33, "c": 12.57}, "sites": [["Cs", "4a", 0, 0, 0.25], ["Cs", "8h", 0.1806, 0.6806, 0], ["Mn", "4b", 0, 0.5, 0.25], ["H", "4c", 0, 0, 0], ["H", "16l", 0.1202, 0.6202, 0.3346]], "relaxed_in": "r²SCAN", "before_relaxation": {"source": "a calculated one from the Materials Project", "space_group": "I4/mcm", "cell": {"a": 8.34, "c": 12.564}, "sites": [["Cs", "4a", 0, 0, 0.25], ["Cs", "8h", 0.1815, 0.6815, 0], ["Mn", "4b", 0, 0.5, 0.25], ["H", "4c", 0, 0, 0], ["H", "16l", 0.1201, 0.6201, 0.3347]]}}, "notes_on_the_results": {"notes": ["The relaxed crystal is itself among the listed phases, one from the Materials Project, and the Materials Project or the COD lists a sample in its space group.", "Without a U, the gap in r²SCAN of a compound with moments on an open d shell can be several times too narrow."]}, "run_times": {"relaxation_and_ground_state": ["r²SCAN single point, 5 runs (18 atoms, spin-polarised): from 9 s (3×3×3 k-mesh) to 15 s (32 k-points, light settings) on 4 vCPUs (AMD EPYC), summing to 57 s.", "r²SCAN single point, 8 runs (spin-polarised): from 8 s (36 atoms, 16 k-points, light settings) to 16 s (36 atoms, 64 k-points) on 16 vCPUs (AMD EPYC), summing to 86 s.", "r²SCAN relaxation (18 atoms, 3×3×3 k-mesh, spin-polarised, 5 steps): 9 s on 16 vCPUs (AMD EPYC).", "r²SCAN single point with band energies, 2 runs (36 atoms, 64 k-points, spin-polarised): 18 s (bands at 14 k-points) and 23 s (bands at 15 k-points) on 16 vCPUs (AMD EPYC).", "Together these used 40 vCPU-minutes."]}}